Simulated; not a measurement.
{"subject": "A step of wet etching: the Si–Si bond of SiH(OH)–Si on an edge of a ten-atom cage cut from silicon and capped with H, as on a (100) face, attacked in water by H₂O₂, as an oxidant, with 3 further water molecules", "context": "The cluster is a free molecule that stands for one site of silicon, with no lattice to hold it. The etchant is met in peroxide baths. Clusters and etchants are crossed systematically, so this needn't be a workable etch, and one step's rate isn't a film's etch rate.", "cluster_smiles": "O[SiH:1]1[SiH]2[SiH2][SiH]3[SiH2][SiH]([SiH2]2)[SiH2][SiH:2]1[SiH2]3", "etchant_smiles": "[OH:3][OH:4]", "numbered_atoms": "1 is the centre, 2 leaves it, and 3 or an atom like it attacks, and parts from 4. Protons on N, O, S and halogens are free to move, so the names are of the starting forms.", "total_charge": 0, "method": {"search": "A learned potential (OrbMol-v2), with a correction for the solvent that we fitted to DFT, searched at random for the complexes, intermediates and saddles, with protons passing directly or by way of the other molecules. It kept only paths on which the named etchant breaks the named bond, though a water may bind the centre too, and which leave the cluster's other bonds whole. So an attack by another of the molecules, on another bond or on a capping group may be faster. Most of that search ran on a quicker network that we taught to copy the potential, which then refined the lowest. All structures are closed shells, so no path by way of radicals, or of the solid's own electrons and holes, was searched.", "structures_and_vibrations": "B3LYP-D4 in PySCF, in a C-PCM continuum of water with SMD's radii (but at least 2 Å for metals), then converged the lowest candidates, followed each saddle downhill to both its ends by relaxations in short steps, and gave the vibrations, by differences of its forces. Its basis is def2-SVP on H to F, and def2-TZVP on heavier atoms without the main groups' f functions, with diffuse functions on N, chalcogens and halogens. Every structure, vibration and energy here is from DFT or beyond. ", "energies": "Final energies are single points by PySCF, in the def2-TZVPD basis with density fitting, in SMD's continuum of water at 25 °C, with SMD18's radii for Br and I and at least 2 Å for each metal. Elements past Kr have def2's scalar-relativistic core potentials, and there is no other relativity, no spin–orbit coupling and no counterpoise correction. The second continuum is C-PCM, with 1.2 times the van der Waals radii (1.32 Å for H, and at least 2.4 Å for metals) and no surface tensions. The values in a vacuum are on the same structures. There most ions with two or more negative charges don't bind their last electrons, which only the basis holds in. CCSD(T) is a composite estimate of its basis limit in a vacuum, with ωB97M-V's solvation energy added: Hartree–Fock in quadruple zeta, MP2's correlation extrapolated from triple and quadruple zeta (both by PySCF), and Psi4's DLPNO-CCSD(T) less its local MP2 in triple zeta, with its normal cut-offs, but for a tight one on pairs and looser ones on triples. The bases are jun-cc-pV(n+d)Z for H, B to F and Al to Cl, cc-pwCVnZ for the d block, and aug-cc-pwCVnZ less its highest diffuse shell for the heavier p block, with core potentials from Cu on. The d block's outer cores and the heavier p block's d shells are correlated, and other cores are frozen. On 14 small reactions of ours, the local approximation was 0.014 eV (0.6% of their mean size) from canonical CCSD(T) on average, and at most 0.04 eV (3%), and bound every complex a little too weakly.", "charges_and_bond_orders": "Charges, Wiberg's bond orders (both in intrinsic atomic orbitals) and frontier levels are ωB97M-V's in SMD. Atoms are numbered by their lines in that point's own structure, and angles are in degrees.", "free_energies": "A free energy adds to each method's energy the zero-point and thermal terms of a rigid rotor and harmonic oscillator, with Grimme's free-rotor entropy for soft modes, at 1 mol/L. Each state is the lowest arrangement that was found for it, with no symmetry number or entropy of conformers, so values are for one bond. Changes of conformer and of hydrogen bonds, the moves of protons away from an intermediate's centre or within the reactants' and products' complexes, and a metal's uptake of water are all taken to be fast.", "barriers_and_rates": "The barrier is the largest rise in free energy along the path, from the separate reactants, their complex, or any intermediate that is reached before that rise's top. B3LYP-D4, with estimated thermal terms, judges which minima off the path are so reached. But where such a minimum seemed deep enough to raise the barrier, and its way in lay within about 30 kJ/mol of that top, ωB97M-V at 25 °C settles it for all methods. Every method's barrier is along the path that is lowest by ωB97M-V, which needn't be its own lowest. Rates are Eyring's, with no tunnelling or recrossing. The continuum is that of pure water at 25 °C at every temperature, which is a rough stand-in for a hot or concentrated bath, and its own entropy is counted in the energy. Bringing molecules together costs a gas's entropy here, so a barrier from the separate reactants probably grows too fast with temperature, by roughly 15 kJ/mol in 100 K, and these rates give no reliable activation energy."}, "known_errors": "These calculations missed their check against measurements, in every method. On 31 measured rates of molecules in water, ωB97M-V's barriers are 13 kJ/mol (17%) off on average, which is over a hundredfold in rate. It orders 49 of 53 clearly different pairs of molecules' rates rightly, but its differences are about as far off as the measured ones are large. Against 19 etch rates of Si, Ge and their compounds, each taken as one site's barrier, it's 27 kJ/mol (30%) off, and orders only 16 of 21 clear pairs rightly, so it doesn't predict selectivities. Its 22 activation energies are 30 kJ/mol (51%) too low on average. No molecule tested an oxidation, fluoride's attack on Si, or any bond of Si or Ge but Si–O, and nothing tested HfO₂, ZrO₂, a low-k film or any III–V compound but AlN. For Si–Si and Si–H bonds, ωB97M-V's barriers are 4 kJ/mol (5%) off on average against five etch rates of silicon, in baths with no oxidant. In our oxidations by peroxides, ωB97M-V is on average 14 kJ/mol (about 12% of the barrier) above CCSD(T) at 100 highest saddles whose O–O is over 1.7 Å, by up to 49, but on average level with it at 292 shorter ones. So a barrier with a long O–O is probably too high, and its choice between two mechanisms with unlike O–O lengths is unreliable. The products' complex is the lowest oxidised form that was found, which may lie further steps beyond the last saddle. In our own tests, three new searches in place of the one, with an earlier and less thorough way of following them up, moved 102 barriers by 4 kJ/mol (6%) on average, 13 of them by over 10, and by at most 26. Converging and vibrating the structures again in a triple-zeta basis on every atom moved 21 smaller cases' barriers by 1.2 kJ/mol (1.4%) on average, and by at most 4. The forces leave out the grid's response. Adding it, on a finer grid, moved 34 structures' free energies by 0.3 kJ/mol on average (0.4% of a typical barrier), and by at most 3.", "separate_reactants": {"about": "The zero of every level is the cluster alone at 1 mol/L, and the etchant together with its waters at 1 mol/L, each in the continuum.", "cluster": {"centre": "Si2", "centre's_charge": 0.74, "centre's_neighbours": [{"atoms": "Si2–Si10", "group": "SiH(Si)(Si), which leaves", "length_ang": 2.351, "bond_order": 0.94, "charge": -0.02}, {"atoms": "Si2–O1", "group": "OH", "length_ang": 1.675, "bond_order": 0.75, "charge": -0.9, "hydrogen_bonds_accepted": 0, "angle_from_the_leaving_atom": 111}, {"atoms": "Si2–Si3", "group": "SiH(Si)(Si)", "length_ang": 2.344, "bond_order": 0.97, "charge": 0.01, "angle_from_the_leaving_atom": 110}, {"atoms": "Si2–H13", "group": "H", "length_ang": 1.492, "bond_order": 0.9, "charge": -0.15, "angle_from_the_leaving_atom": 109}], "highest_filled_eV": -9.195, "lowest_empty_eV": 0.374}, "etchant_with_its_waters": {"molecules": "H₂O₂ + 3 H₂O", "highest_filled_eV": -10.452}}, "mechanism": "oxidation in several steps", "lowest_path_found": [{"point": "the reactants' complex", "molecules": "Si₁₀H₁₆O + H₂O₂ + 3 H₂O", "free_energy_at_25_C_kJ_per_mol": {"ωB97M-V": 22.6, "PBE0-D3(BJ)": 18.1, "r²SCAN-D4": 16.9, "LC-ωPBE-D3(BJ)": 23.6, "ωB97M-V in C-PCM": 24.8}, "energy_without_thermal_terms_by_ωB97M-V_kJ_per_mol": -37.8, "centre": "Si2", "centre's_charge": 0.71, "centre's_neighbours": [{"atoms": "Si2–Si10", "group": "SiH(Si)(Si), which leaves", "length_ang": 2.35, "bond_order": 0.95, "charge": -0.01}, {"atoms": "Si2–O1", "group": "OH", "length_ang": 1.678, "bond_order": 0.73, "charge": -0.86, "hydrogen_bonds_accepted": 2, "angle_from_the_leaving_atom": 110}, {"atoms": "Si2–Si3", "group": "SiH(Si)(Si)", "length_ang": 2.344, "bond_order": 0.97, "charge": 0.01, "angle_from_the_leaving_atom": 111}, {"atoms": "Si2–H18", "group": "H", "length_ang": 1.491, "bond_order": 0.91, "charge": -0.14, "angle_from_the_leaving_atom": 110}]}, {"point": "saddle 1", "what": "Between the two ends of its descents, Si2–O13 forms and H40 moves from O13 to O16.", "unstable_mode_per_cm": "340i", "that_mode_mostly_changes": ["O13–H40", "O16–H40"], "free_energy_at_25_C_kJ_per_mol": {"ωB97M-V": 69.2, "PBE0-D3(BJ)": 68.6, "r²SCAN-D4": 56.7, "LC-ωPBE-D3(BJ)": 72.7, "ωB97M-V in C-PCM": 72.0}, "energy_without_thermal_terms_by_ωB97M-V_kJ_per_mol": 10.7, "note": "By ωB97M-V, with the thermal terms, it lies under a neighbouring minimum, and so is no barrier from that side.", "centre": "Si2", "centre's_charge": 0.78, "centre's_neighbours": [{"atoms": "Si2–Si10", "group": "SiH(Si)(Si), which leaves", "length_ang": 2.354, "bond_order": 0.92, "charge": -0.0}, {"atoms": "Si2–O1", "group": "OH", "length_ang": 1.722, "bond_order": 0.66, "charge": -0.85, "hydrogen_bonds_accepted": 1, "angle_from_the_leaving_atom": 120}, {"atoms": "Si2–Si3", "group": "SiH(Si)(Si)", "length_ang": 2.366, "bond_order": 0.91, "charge": -0.01, "angle_from_the_leaving_atom": 110}, {"atoms": "Si2–O13", "group": "O(O)", "length_ang": 2.005, "bond_order": 0.33, "charge": -0.47, "hydrogen_bonds_accepted": 1, "angle_from_the_leaving_atom": 90}, {"atoms": "Si2–H18", "group": "H", "length_ang": 1.537, "bond_order": 0.79, "charge": -0.25, "angle_from_the_leaving_atom": 97}], "other_changing_bonds": [{"atoms": "O13–H40", "length_ang": 1.296, "bond_order": 0.34}, {"atoms": "O16–H40", "length_ang": 1.138, "bond_order": 0.5}]}, {"point": "intermediate 1", "what": "an adduct", "molecules": "Si₁₀H₁₇O₃⁻ + H₃O⁺ + 2 H₂O", "free_energy_at_25_C_kJ_per_mol": {"ωB97M-V": 71.9, "PBE0-D3(BJ)": 70.8, "r²SCAN-D4": 58.7, "LC-ωPBE-D3(BJ)": 76.6, "ωB97M-V in C-PCM": 77.6}, "energy_without_thermal_terms_by_ωB97M-V_kJ_per_mol": 7.9, "centre": "Si2", "centre's_charge": 0.8, "centre's_neighbours": [{"atoms": "Si2–Si10", "group": "SiH(Si)(Si), which leaves", "length_ang": 2.358, "bond_order": 0.91, "charge": -0.01}, {"atoms": "Si2–O1", "group": "OH", "length_ang": 1.729, "bond_order": 0.64, "charge": -0.85, "hydrogen_bonds_accepted": 1, "angle_from_the_leaving_atom": 120}, {"atoms": "Si2–Si3", "group": "SiH(Si)(Si)", "length_ang": 2.372, "bond_order": 0.89, "charge": -0.02, "angle_from_the_leaving_atom": 110}, {"atoms": "Si2–O13", "group": "O(O)", "length_ang": 1.924, "bond_order": 0.38, "charge": -0.5, "hydrogen_bonds_accepted": 1, "angle_from_the_leaving_atom": 92}, {"atoms": "Si2–H18", "group": "H", "length_ang": 1.543, "bond_order": 0.78, "charge": -0.26, "angle_from_the_leaving_atom": 96}]}, {"point": "saddle 2", "what": "Between the two ends of its descents, H36 moves from O14 to O1.", "unstable_mode_per_cm": "345i", "that_mode_mostly_changes": ["O14–H36", "O1–H36"], "free_energy_at_25_C_kJ_per_mol": {"ωB97M-V": 77.6, "PBE0-D3(BJ)": 75.8, "r²SCAN-D4": 62.1, "LC-ωPBE-D3(BJ)": 83.9, "ωB97M-V in C-PCM": 77.6}, "energy_without_thermal_terms_by_ωB97M-V_kJ_per_mol": 21.1, "centre": "Si2", "centre's_charge": 0.81, "centre's_neighbours": [{"atoms": "Si2–Si10", "group": "SiH(Si)(Si), which leaves", "length_ang": 2.357, "bond_order": 0.91, "charge": -0.01}, {"atoms": "Si2–O1", "group": "OH₂", "length_ang": 1.791, "bond_order": 0.54, "charge": -0.73, "hydrogen_bonds_accepted": 0, "angle_from_the_leaving_atom": 120}, {"atoms": "Si2–Si3", "group": "SiH(Si)(Si)", "length_ang": 2.377, "bond_order": 0.88, "charge": -0.01, "angle_from_the_leaving_atom": 110}, {"atoms": "Si2–O13", "group": "O(O)", "length_ang": 1.827, "bond_order": 0.47, "charge": -0.54, "hydrogen_bonds_accepted": 1, "angle_from_the_leaving_atom": 96}, {"atoms": "Si2–H18", "group": "H", "length_ang": 1.538, "bond_order": 0.78, "charge": -0.26, "angle_from_the_leaving_atom": 96}], "other_changing_bonds": [{"atoms": "O1–H36", "length_ang": 1.158, "bond_order": 0.46}, {"atoms": "O14–H36", "length_ang": 1.258, "bond_order": 0.37}]}, {"point": "intermediate 2", "what": "an adduct", "molecules": "Si₁₀H₁₈O₃ + 3 H₂O", "free_energy_at_25_C_kJ_per_mol": {"ωB97M-V": 70.6, "PBE0-D3(BJ)": 68.6, "r²SCAN-D4": 54.4, "LC-ωPBE-D3(BJ)": 83.9, "ωB97M-V in C-PCM": 71.2}, "energy_without_thermal_terms_by_ωB97M-V_kJ_per_mol": 14.7, "centre": "Si2", "centre's_charge": 0.86, "centre's_neighbours": [{"atoms": "Si2–Si10", "group": "SiH(Si)(Si), which leaves", "length_ang": 2.455, "bond_order": 0.76, "charge": -0.05}, {"atoms": "Si2–O1", "group": "OH₂", "length_ang": 1.936, "bond_order": 0.38, "charge": -0.72, "hydrogen_bonds_accepted": 0, "angle_from_the_leaving_atom": 169}, {"atoms": "Si2–Si3", "group": "SiH(Si)(Si)", "length_ang": 2.363, "bond_order": 0.91, "charge": -0.03, "angle_from_the_leaving_atom": 101}, {"atoms": "Si2–O13", "group": "O(O)", "length_ang": 1.727, "bond_order": 0.65, "charge": -0.55, "hydrogen_bonds_accepted": 0, "angle_from_the_leaving_atom": 79}, {"atoms": "Si2–H18", "group": "H", "length_ang": 1.492, "bond_order": 0.86, "charge": -0.18, "angle_from_the_leaving_atom": 94}]}, {"point": "saddle 3", "what": "Between the two ends of its descents, Si10–O13 forms, Si2–Si10 breaks, O12–O13 breaks, H37 moves from O1 to O15, H38 moves from O15 to O16 and H40 moves from O16 to O12.", "unstable_mode_per_cm": "348i", "that_mode_mostly_changes": ["O12–O13", "Si10–O13"], "free_energy_at_25_C_kJ_per_mol": {"ωB97M-V": 84.6, "PBE0-D3(BJ)": 74.3, "r²SCAN-D4": 45.9, "LC-ωPBE-D3(BJ)": 105.7, "ωB97M-V in C-PCM": 85.1}, "energy_without_thermal_terms_by_ωB97M-V_kJ_per_mol": 29.2, "centre": "Si2", "centre's_charge": 0.9, "centre's_neighbours": [{"atoms": "Si2–Si10", "group": "SiH(Si)(Si), which leaves", "length_ang": 2.492, "bond_order": 0.66, "charge": -0.01}, {"atoms": "Si2–O1", "group": "OH₂", "length_ang": 1.872, "bond_order": 0.42, "charge": -0.72, "hydrogen_bonds_accepted": 0, "angle_from_the_leaving_atom": 165}, {"atoms": "Si2–Si3", "group": "SiH(Si)(Si)", "length_ang": 2.36, "bond_order": 0.91, "charge": -0.03, "angle_from_the_leaving_atom": 100}, {"atoms": "Si2–O13", "group": "O(O)", "length_ang": 1.707, "bond_order": 0.67, "charge": -0.57, "hydrogen_bonds_accepted": 0, "angle_from_the_leaving_atom": 72}, {"atoms": "Si2–H18", "group": "H", "length_ang": 1.49, "bond_order": 0.86, "charge": -0.18, "angle_from_the_leaving_atom": 93}], "other_changing_bonds": [{"atoms": "O1–H37", "length_ang": 1.021, "bond_order": 0.66}, {"atoms": "Si10–O13", "length_ang": 2.536, "bond_order": 0.13}, {"atoms": "O12–O13", "length_ang": 1.604, "bond_order": 0.83}, {"atoms": "O15–H37", "length_ang": 1.566, "bond_order": 0.17}]}, {"point": "the products' complex", "molecules": "Si₁₀H₁₆O₂ + 4 H₂O", "free_energy_at_25_C_kJ_per_mol": {"ωB97M-V": -484.7, "PBE0-D3(BJ)": -465.0, "r²SCAN-D4": -478.8, "LC-ωPBE-D3(BJ)": -475.8, "ωB97M-V in C-PCM": -485.6}, "energy_without_thermal_terms_by_ωB97M-V_kJ_per_mol": -545.4, "centre": "Si2", "centre's_charge": 1.24, "centre's_neighbours": [{"atoms": "Si2–Si10", "group": "SiH(O)(Si)(Si), which leaves", "length_ang": 3.233, "bond_order": 0, "charge": 0.7}, {"atoms": "Si2–O1", "group": "OH", "length_ang": 1.65, "bond_order": 0.78, "charge": -0.9, "hydrogen_bonds_accepted": 1}, {"atoms": "Si2–Si3", "group": "SiH(Si)(Si)", "length_ang": 2.34, "bond_order": 0.93, "charge": -0.04}, {"atoms": "Si2–O13", "group": "O(Si)", "length_ang": 1.638, "bond_order": 0.72, "charge": -1.0, "hydrogen_bonds_accepted": 0}, {"atoms": "Si2–H18", "group": "H", "length_ang": 1.486, "bond_order": 0.87, "charge": -0.18}]}], "barrier": {"at_25_C_kJ_per_mol": {"ωB97M-V": 84.6, "PBE0-D3(BJ)": 75.8, "r²SCAN-D4": 62.1, "LC-ωPBE-D3(BJ)": 105.7, "ωB97M-V in C-PCM": 85.1}, "range_over_the_methods_kJ_per_mol": 43.6, "that_range_as_percent_of_ωB97M-V's_barrier": 52, "by_ωB97M-V_it_runs": "from the separate reactants to saddle 3", "its_parts_by_ωB97M-V_kJ_per_mol": {"energy_in_a_vacuum": -21.4, "the_continuum": 50.6, "zero_point_energy": 0.5, "thermal_enthalpy": 0.5, "minus_T_times_entropy": 54.4}, "the_same_rise_by_the_structures'_B3LYP-D4_kJ_per_mol": 80.9}, "rates": [{"celsius": 25, "barrier_by_ωB97M-V_kJ_per_mol": 84.6, "log10_of_the_rate_per_second_with_1_mol_per_L_of_etchant": {"ωB97M-V": -2.0, "PBE0-D3(BJ)": -0.5, "r²SCAN-D4": 1.9, "LC-ωPBE-D3(BJ)": -5.7, "ωB97M-V in C-PCM": -2.1}, "log10_of_the_dilute_rate_constant_from_the_separate_reactants_by_ωB97M-V_L_per_mol_s": -2.0}, {"celsius": 80, "barrier_by_ωB97M-V_kJ_per_mol": 95.4, "log10_of_the_rate_per_second_with_1_mol_per_L_of_etchant": {"ωB97M-V": -1.2, "PBE0-D3(BJ)": -0.1, "r²SCAN-D4": 2.0, "LC-ωPBE-D3(BJ)": -4.4, "ωB97M-V in C-PCM": -1.3}}], "net_reaction": {"about": "That bond's reaction with the neutral reagent, between separate molecules in the continuum with no explicit water, each at 1 mol/L but for water, which is pure. The path's own products may differ from these, as by taking up water. Against eight measured equilibria, ωB97M-V's net reactions are 28 kJ/mol (109%) too favourable for the four in which HF replaces a borate's OH, and 6 (47%) off on average for the rest.", "smiles": "OO + O[SiH]1[SiH]2[SiH2][SiH]3[SiH2][SiH]([SiH2]2)[SiH2][SiH]1[SiH2]3 >> O + O[SiH]1O[SiH]2[SiH2][SiH]3[SiH2][SiH]([SiH2]2)[SiH2][SiH]1[SiH2]3", "free_energy_at_25_C_kJ_per_mol": {"ωB97M-V": -499.3, "PBE0-D3(BJ)": -472.2, "r²SCAN-D4": -487.7, "LC-ωPBE-D3(BJ)": -487.4, "CCSD(T)": -504.1, "ωB97M-V in C-PCM": -501.4}, "energy_without_thermal_terms_by_ωB97M-V_kJ_per_mol": -515.8}, "other_saddles_or_held_points": {"about": "These are the structures' own B3LYP-D4 energies, with no thermal terms, above the reactants' complex. None is on the paths above.", "list": [{"between": ["the reactants' complex", "intermediate 2"], "is_a_saddle": true, "energy_kJ_per_mol": 82.3, "changing_bonds_ang": ["O–H 1.54", "Si–O 1.90", "O–H 1.53", "O–H 1.21", "O–H 1.03", "O–H 1.21", "O–H 1.03"]}, {"between": ["the reactants' complex", "the products' complex"], "is_a_saddle": true, "energy_kJ_per_mol": 101.2, "changing_bonds_ang": ["Si–Si 2.49", "Si–O 2.00", "Si–O 2.55", "O–O 1.71", "O–H 1.04", "O–H 1.51"]}]}, "starts_in_the_search": 8290, "series": ["A bond on an edge of a ten-atom cage cut from silicon and capped with H, as on a (100) face, in which what changes is the centre's groups", "SiH(OH)–Si on an edge of a ten-atom cage cut from silicon and capped with H, as on a (100) face with each etchant"], "structures_ang": {"the separate cluster": ["O -1.976 -3.058 0.695", "Si -0.884 -2.355 -0.363", "Si 1.015 -1.841 0.912", "Si 2.613 -0.806 -0.463", "Si 1.733 1.164 -1.385", "Si 1.101 2.618 0.346", "Si -0.516 1.591 1.704", "Si 0.389 -0.368 2.629", "Si -2.395 1.059 0.401", "Si -1.772 -0.402 -1.326", "Si -0.151 0.630 -2.676", "H -2.850 -3.300 0.350", "H -0.534 -3.320 -1.445", "H 1.585 -3.091 1.494", "H 3.022 -1.736 -1.552", "H 3.824 -0.490 0.345", "H 2.763 1.818 -2.243", "H 0.550 3.876 -0.231", "H 2.293 2.974 1.164", "H -0.912 2.523 2.800", "H 1.577 -0.027 3.460", "H -0.615 -1.022 3.514", "H -2.979 2.306 -0.166", "H -3.434 0.418 1.254", "H -2.968 -0.747 -2.151", "H -0.719 1.867 -3.280", "H 0.240 -0.282 -3.787"], "the reactants' complex": ["O 1.585 0.022 -1.268", "Si 0.812 1.293 -0.490", "Si 0.926 0.871 1.813", "Si -0.109 -1.185 2.268", "Si -2.330 -1.139 1.508", "Si -3.469 0.544 2.687", "Si -2.466 2.628 2.282", "Si -0.220 2.571 2.960", "Si -2.553 3.096 -0.016", "Si -1.422 1.417 -1.205", "Si -2.446 -0.653 -0.787", "O 1.055 -2.734 -1.055", "O 1.388 -3.064 -2.419", "O 4.032 -3.146 -2.214", "O 4.157 -0.841 -0.768", "O 1.082 -0.664 -3.764", "H 1.417 -0.091 -2.250", "H 1.515 2.568 -0.811", "H 2.352 0.837 2.250", "H -0.105 -1.428 3.738", "H 0.644 -2.293 1.623", "H -2.978 -2.456 1.777", "H -4.896 0.587 2.261", "H -3.436 0.247 4.147", "H -3.188 3.691 3.040", "H 0.421 3.888 2.692", "H -0.139 2.314 4.425", "H -3.971 3.158 -0.468", "H -1.928 4.420 -0.287", "H -1.462 1.716 -2.667", "H -1.782 -1.720 -1.582", "H -3.877 -0.601 -1.198", "H 1.191 -1.756 -1.023", "H 2.387 -3.171 -2.378", "H 4.168 -2.324 -1.674", "H 4.355 -3.873 -1.660", "H 4.774 -0.176 -1.109", "H 3.259 -0.469 -0.934", "H 1.096 -1.598 -3.447", "H 0.157 -0.486 -3.996"], "saddle 1": ["O -1.064 1.929 -2.217", "Si -0.938 0.566 -1.172", "Si 0.953 -0.801 -0.787", "Si 1.837 -0.601 1.378", "Si 0.143 -1.024 2.949", "Si -0.616 -3.226 2.654", "Si -1.502 -3.482 0.495", "Si 0.201 -3.010 -1.052", "Si -3.306 -1.996 0.266", "Si -2.548 0.212 0.510", "Si -1.675 0.438 2.673", "O -0.761 3.120 0.172", "O 0.004 1.896 -0.006", "O 1.117 3.309 -3.140", "O 4.235 1.370 -0.849", "O 2.083 2.909 -0.750", "H -1.644 1.760 -2.976", "H -1.558 -0.381 -2.211", "H 2.034 -0.554 -1.791", "H 2.934 -1.589 1.595", "H 2.413 0.750 1.616", "H 0.695 -0.886 4.330", "H 0.509 -4.183 2.858", "H -1.661 -3.545 3.670", "H -1.968 -4.890 0.315", "H -0.297 -3.228 -2.439", "H 1.318 -3.973 -0.830", "H -3.949 -2.188 -1.065", "H -4.327 -2.338 1.298", "H -3.727 1.119 0.350", "H -2.703 0.089 3.698", "H -1.246 1.837 2.951", "H -1.066 3.286 -0.745", "H 1.841 3.147 -1.701", "H 0.278 2.849 -2.885", "H 0.861 4.224 -3.334", "H 4.093 0.581 -1.397", "H 4.976 1.835 -1.270", "H 2.879 2.297 -0.786", "H 1.153 2.371 -0.373"], "intermediate 1": ["O -1.147 1.963 -2.214", "Si -0.951 0.609 -1.156", "Si 0.961 -0.756 -0.826", "Si 1.882 -0.571 1.323", "Si 0.216 -1.034 2.913", "Si -0.500 -3.250 2.608", "Si -1.415 -3.506 0.461", "Si 0.246 -2.974 -1.110", "Si -3.254 -2.058 0.269", "Si -2.545 0.165 0.525", "Si -1.644 0.383 2.679", "O -0.807 3.096 0.191", "O -0.035 1.879 -0.039", "O 0.994 3.373 -3.146", "O 4.210 1.544 -1.012", "O 2.047 2.990 -0.833", "H -1.732 1.766 -2.961", "H -1.556 -0.347 -2.205", "H 2.024 -0.488 -1.844", "H 2.996 -1.545 1.523", "H 2.447 0.785 1.564", "H 0.782 -0.900 4.290", "H 0.649 -4.185 2.784", "H -1.520 -3.602 3.637", "H -1.852 -4.922 0.275", "H -0.278 -3.183 -2.490", "H 1.385 -3.921 -0.929", "H -3.907 -2.255 -1.057", "H -4.258 -2.434 1.307", "H -3.754 1.039 0.409", "H -2.640 0.000 3.723", "H -1.243 1.788 2.966", "H -1.116 3.299 -0.717", "H 1.751 3.221 -1.784", "H 0.162 2.900 -2.883", "H 0.729 4.288 -3.325", "H 4.031 0.692 -1.443", "H 4.557 1.309 -0.136", "H 2.864 2.393 -0.889", "H 1.218 2.447 -0.449"], "saddle 2": ["O -0.894 1.322 -2.523", "Si -0.549 0.161 -1.204", "Si 1.539 -0.723 -0.490", "Si 2.019 -0.299 1.765", "Si 0.237 -1.076 3.086", "Si 0.071 -3.401 2.805", "Si -0.371 -3.901 0.553", "Si 1.383 -3.051 -0.757", "Si -2.422 -2.910 -0.019", "Si -2.280 -0.579 0.214", "Si -1.798 -0.085 2.457", "O -1.165 2.605 -0.023", "O -0.092 1.614 -0.197", "O -0.852 3.736 -2.485", "O 1.674 4.442 -2.763", "O 2.124 3.194 -0.415", "H -1.188 0.941 -3.364", "H -0.736 -0.930 -2.272", "H 2.669 -0.234 -1.340", "H 3.258 -1.005 2.205", "H 2.234 1.153 2.014", "H 0.510 -0.780 4.525", "H 1.342 -4.054 3.232", "H -1.019 -3.943 3.665", "H -0.457 -5.383 0.385", "H 1.160 -3.406 -2.187", "H 2.650 -3.717 -0.334", "H -2.780 -3.271 -1.420", "H -3.481 -3.479 0.864", "H -3.611 0.001 -0.144", "H -2.868 -0.573 3.374", "H -1.701 1.391 2.658", "H -1.180 2.709 0.944", "H 0.093 4.042 -2.656", "H -0.994 3.849 -1.522", "H -0.864 2.479 -2.545", "H 1.970 3.971 -1.939", "H 2.110 3.980 -3.496", "H 1.350 2.580 -0.339", "H 2.906 2.631 -0.313"], "intermediate 2": ["O -1.849 -2.243 -0.386", "Si -0.921 -0.878 0.626", "Si 0.897 -1.012 -0.876", "Si 1.265 1.009 -2.016", "Si 1.934 2.724 -0.564", "Si 3.913 2.077 0.519", "Si 3.545 0.101 1.729", "Si 2.888 -1.581 0.236", "Si 1.783 0.417 3.240", "Si -0.182 0.965 2.069", "Si 0.244 3.025 1.033", "O -3.420 -0.106 -0.385", "O -2.211 0.252 0.424", "O -4.104 -3.124 0.693", "O -2.164 -2.041 -2.980", "O -2.838 0.593 -2.983", "H -2.709 -2.573 0.013", "H -0.932 -1.869 1.741", "H 0.685 -2.060 -1.920", "H 0.027 1.430 -2.732", "H 2.311 0.788 -3.056", "H 2.178 3.974 -1.344", "H 4.358 3.160 1.442", "H 5.000 1.869 -0.479", "H 4.801 -0.305 2.428", "H 3.953 -1.804 -0.783", "H 2.706 -2.865 0.971", "H 2.156 1.473 4.226", "H 1.597 -0.846 4.015", "H -1.202 1.226 3.137", "H -0.978 3.538 0.346", "H 0.669 4.079 2.000", "H -4.079 0.456 0.060", "H -3.949 -3.687 1.468", "H -4.614 -2.370 1.031", "H -1.314 -2.209 -3.415", "H -1.984 -2.154 -1.384", "H -2.349 -1.077 -3.122", "H -2.051 1.160 -2.995", "H -3.061 0.486 -2.028"], "saddle 3": ["O -1.853 -2.233 -0.387", "Si -0.896 -0.959 0.597", "Si 0.940 -1.049 -0.884", "Si 1.260 0.979 -2.025", "Si 1.908 2.707 -0.580", "Si 3.888 2.091 0.519", "Si 3.542 0.111 1.731", "Si 2.936 -1.585 0.233", "Si 1.754 0.391 3.218", "Si -0.212 0.951 2.045", "Si 0.210 3.008 1.008", "O -3.436 -0.036 -0.336", "O -2.100 0.248 0.504", "O -4.110 -3.067 0.652", "O -2.156 -2.038 -2.949", "O -2.853 0.570 -2.922", "H -2.722 -2.558 0.011", "H -0.858 -1.921 1.734", "H 0.737 -2.104 -1.924", "H 0.010 1.377 -2.731", "H 2.304 0.776 -3.070", "H 2.143 3.953 -1.369", "H 4.311 3.183 1.441", "H 4.985 1.894 -0.472", "H 4.794 -0.268 2.449", "H 4.010 -1.782 -0.782", "H 2.775 -2.873 0.965", "H 2.101 1.436 4.225", "H 1.565 -0.884 3.971", "H -1.229 1.190 3.118", "H -1.012 3.516 0.320", "H 0.631 4.061 1.978", "H -3.994 0.631 0.100", "H -3.991 -3.613 1.446", "H -4.614 -2.293 0.954", "H -1.310 -2.192 -3.397", "H -1.974 -2.149 -1.397", "H -2.359 -1.074 -3.082", "H -2.065 1.135 -2.953", "H -3.062 0.471 -1.959"], "the products' complex": ["O -1.287 1.378 -2.128", "Si -1.665 0.889 -0.597", "Si -0.732 2.430 0.897", "Si 1.599 2.525 0.625", "Si 2.690 0.620 1.456", "Si 2.101 0.307 3.707", "Si -0.212 -0.055 3.874", "Si -1.321 1.865 3.099", "Si -0.793 -1.981 2.662", "Si -0.163 -1.792 0.404", "Si 2.140 -1.333 0.278", "O 1.179 0.665 -3.153", "O -1.054 -0.605 -0.316", "O -2.015 -2.275 -3.304", "O -2.768 0.238 -3.997", "O 0.683 -2.004 -3.503", "H 0.345 0.995 -2.745", "H -3.142 0.783 -0.483", "H -1.303 3.774 0.587", "H 1.922 2.705 -0.818", "H 2.121 3.713 1.357", "H 4.162 0.845 1.354", "H 2.478 1.509 4.502", "H 2.842 -0.860 4.261", "H -0.580 -0.257 5.306", "H -0.969 2.998 4.000", "H -2.796 1.669 3.176", "H -0.082 -3.149 3.256", "H -2.259 -2.229 2.770", "H -0.461 -3.062 -0.313", "H 2.849 -2.477 0.920", "H 2.601 -1.242 -1.134", "H 1.875 0.883 -2.515", "H -1.025 -2.213 -3.316", "H -2.248 -2.385 -2.370", "H -2.472 0.411 -4.904", "H -1.845 1.004 -2.876", "H -2.527 -0.709 -3.815", "H 1.209 -2.517 -2.872", "H 0.923 -1.058 -3.334"]}, "run_times": ["search by a learned potential (OrbMol-v2) plus a model of solvation (40 atoms): 949 s on 32 vCPUs (AMD EPYC).", "convergence of saddles, with the descents to their ends, by B3LYP-D4 in C-PCM water, in PySCF, 5 runs (40 atoms): 1,831 to 4,888 s each on 32 vCPUs (AMD EPYC, Intel Xeon).", "relaxation of the lowest candidates by B3LYP-D4 in C-PCM water, in PySCF, 5 runs (40 atoms): 185 to 1,839 s each on 32 vCPUs (AMD EPYC, Intel Xeon).", "vibrations by B3LYP-D4 in C-PCM water, in PySCF, 16 runs (27 to 40 atoms): 805 to 3,079 s each on 32 vCPUs (AMD EPYC, Intel Xeon).", "search by a learned potential (OrbMol-v2) plus a model of solvation, 3 runs (13 to 28 atoms): 56 to 121 s each on 16 vCPUs (AMD EPYC).", "relaxation of the lowest candidates by B3LYP-D4 in C-PCM water, in PySCF, 2 runs (27 to 28 atoms): 231 to 322 s each on 16 vCPUs (AMD EPYC).", "relaxation of the lowest candidates by B3LYP-D4 in C-PCM water, in PySCF, 3 runs (3 to 13 atoms): 17 to 130 s each on 4 vCPUs (AMD EPYC).", "vibrations by B3LYP-D4 in C-PCM water, in PySCF, 3 runs (3 to 13 atoms): 7 to 184 s each on 4 vCPUs (AMD EPYC, Intel Xeon).", "search by a learned potential (OrbMol-v2) plus a model of solvation, 2 runs (3 to 4 atoms): 10 to 60 s each on 4 vCPUs (AMD EPYC).", "def2-TZVPD single points in PySCF, in four functionals in SMD water, and in ωB97M-V also in C-PCM and a vacuum, 7 runs (40 atoms): 917 to 1,296 s each on 16 vCPUs (AMD EPYC, Intel Xeon).", "def2-TZVPD single points in PySCF, in four functionals in SMD water, and in ωB97M-V also in C-PCM and a vacuum, 2 runs (27 to 28 atoms): 626 to 688 s each on 8 vCPUs (AMD EPYC).", "def2-TZVPD single points in PySCF, in four functionals in SMD water, and in ωB97M-V also in C-PCM and a vacuum, 3 runs (3 to 13 atoms): 18 to 108 s each on 4 vCPUs (AMD EPYC, Intel Xeon)."]}